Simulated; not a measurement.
{"formula": "LiTlNd2Mo4O16", "space_group": "C2/c", "property": "point defect", "of": {"defect": "Zr on Nd's site"}, "method": {"name": "DD-RSH-CAM supercell at one k-point, with the atoms held where r²SCAN left them after a search in PBEsol, and corrected for its size", "program": "VASP 6.6.1, with our DFT code for the band gap and the permittivities, and pydefect 0.10.1 for the correction", "known_error": "Seventeen donors' levels were 0.19 eV from measured ones on average, but the six deeper than 0.1 eV were 0.4 off and the worst 1.7."}, "notes": ["Charges from +1 to −1 were calculated, in a supercell of 144 atoms whose images lie 10.3 Å apart. There, at one mean-value k-point, away from Γ, VASP relaxed eleven defect structures with PBEsol, and then, with r²SCAN, the best at each charge that the defect held. A relaxation stops, often at its first step in the second functional, once it is predicted to gain under 4 meV more in the first or 8 meV in the second, and that gain is counted. One that runs out of steps may have up to 50 meV left. The size correction (after Kumagai and Oba) uses a static permittivity of 11.8 to 16.1 by axis.", "Where Zr has a partly filled d or f shell, its levels are less sure, since its structures and spins come from semilocal functionals, and a hybrid too can misplace such a shell.", "Only the nearest neighbours are listed, so longer bonds may be left out.", "The remaining notes are on the crystal's structure and ground state.", "Nd is calculated as trivalent, with its 4f electrons held in the core, so their moment and levels are left out. Its PAW file is pslibrary's, regenerated with an added f projector that was set by agreement with VASP.", "The gap in r²SCAN is usually too narrow, but the 4f levels that are left out, above all Pr's and Tb's, can really lie inside a wide gap, and make the real one narrower still.", "The ground state's values with spin–orbit coupling are our DFT code's without it, plus the changes that VASP finds in r²SCAN, since our DFT code can't add it with our PAW files that hold 4f electrons in the core."], "caution": "Some of these results are doubtful; see the notes after them.", "structure": {"cell": {"a": 5.331, "b": 12.956, "c": 19.656, "beta": 93.43}, "sites": [["Li", "4e", 0, 0.1848, 0.25], ["Tl", "4e", 0, 0.4649, 0.25], ["Nd", "8f", -0.0001, 0.3536, 0.0337], ["Mo", "8f", 0.0127, 0.2474, 0.6495], ["Mo", "8f", 0.0168, 0.0621, 0.0929], ["O", "8f", 0.1024, 0.0936, 0.3298], ["O", "8f", 0.1263, 0.3635, 0.8296], ["O", "8f", 0.1509, 0.1658, 0.0431], ["O", "8f", 0.1704, 0.2611, 0.5694], ["O", "8f", 0.2222, 0.044, 0.6022], ["O", "8f", 0.231, 0.2119, 0.715], ["O", "8f", 0.235, 0.1561, 0.8651], ["O", "8f", 0.2452, 0.4802, 0.5401]], "relaxed_in": "r²SCAN", "starting_structure": "a calculated one from the Materials Project"}, "values": {"host_band_gap_eV": 4.75, "stable_charges": [1, 0], "further_charges_may_be_stable": true, "transition_levels": [{"charges": "+1/0", "above_valence_band_eV": 3.13, "below_conduction_band_eV": 1.62}]}, "ground_state": {"method": "r²SCAN", "program": "our DFT code", "energy_above_hull_meV_per_atom": 0, "magnetic_order_without_4f_moments": "none"}, "notes_on_the_results": {"notes": ["VASP then ran DD-RSH-CAM on three of the defect's structures and on the perfect cell, with the atoms held. Those are the states that were stable in r²SCAN or might become so, with any other spin that lay lowest in PBEsol but that neither of the two could hold, and the hybrid hasn't tested any other charge. The valence-band top is the perfect cell's highest level, moved by r²SCAN's step from its k-point to the true top, and the gap of 4.8 eV is DD-RSH-CAM's by our DFT code. These values leave out spin–orbit coupling, which hardly changes the ground state's gap. The 4f electrons of Nd are held in the core, so any band edge, level or trapping that they would bring is left out. DD-RSH-CAM's share of exact exchange falls from 100% at short range to 25% at long range, which is the inverse of the crystal's electronic permittivity, and is half way between at 0.4 Å. Where a band edge is made of d levels whose shell isn't full, DD-RSH-CAM's gap can be far too wide: by 1 to 3 eV in the monoxides from MnO to NiO (Liu et al., 2020, J. Phys.: Condens. Matter 32, 015502). In our tests it is 0.7 eV too wide in TiO₂, whose shell is empty, and in LiCoO₂, whose cobalt has no moment, it is 6.5 eV where HSE06 gives 4.2.", "The study in r²SCAN has these doubts. At a charge of −1, but for the move of the conduction-band bottom to HSE06's, electrons are bound hardly more deeply than in the perfect crystal, if at all, and may lie on the host. So that charge isn't counted. Whether a charge more negative than 0 is stable isn't known, since that turns on an energy that this method can't give. The hybrid ran only on its structures, so a level beside a charge of −1 isn't settled here either.", "As the Fermi level rises through the gap, the defect's charge goes from +1 to 0. (+1/0) lies 3.13 eV above the valence-band top and 1.62 eV below the conduction-band bottom. No negative state was found to be stable in the gap.", "Counting from the valence-band top, the study from r²SCAN's energies, in HSE06's gap of 3.8 eV, has (+1/0) at 2.98 eV; (0/−1) at 3.76 eV. That puts (+1/0) 0.83 eV and (0/−1) 0.05 eV below HSE06's conduction-band bottom. Not all of that study's levels are settled.", "At a charge of +1, it has 8 O at 2.07 to 2.55 Å, where Nd had 8 O at 2.37 to 2.57 Å. At a charge of 0, with one unpaired electron and 83% of the atoms' spin on one Mo, it has 8 O at 2.03 to 2.60 Å, where Nd had 8 O at 2.37 to 2.57 Å.", "At a charge of 0, DD-RSH-CAM leaves a force of 1.0 eV/Å, net of any in the perfect cell, on an atom, so that state might gain up to some tenths of an eV by relaxing."]}, "run_times": {"this_property": ["Our DFT code, r²SCAN DFPT permittivity and Born charges with their ground state (48 atoms, 20 k-points, 72-point k-mesh for the field's response in a reduced basis): 22 min on 16 vCPUs (Intel Xeon).", "Our DFT code, RPA@r²SCAN dielectric matrix at one q-point with its ground state (48 atoms, 3 k-points, 2,827 empty bands, 100 eV screening cutoff): 8.2 min on 16 vCPUs (Intel Xeon).", "Our DFT code, DD-RSH-CAM single point (48 atoms, 12 k-points): 3.3 min on 32 vCPUs (Intel Xeon).", "Our DFT code, DD-RSH-CAM's screened stand-in single point with band energies (48 atoms, 12 k-points, bands at 2 k-points): 4.8 min on 32 vCPUs (Intel Xeon).", "Our DFT code, r²SCAN single point, 2 runs (48 atoms): 14 s (20 k-points) and 26 s (75 k-points) on 16 vCPUs (Intel Xeon).", "Our DFT code, HSE06 single point with band energies (48 atoms, 12 k-points, bands at 2 k-points): 4.5 min on 32 vCPUs (Intel Xeon).", "Our DFT code, r²SCAN single point with band energies (48 atoms, 45 k-points, bands at 4 k-points): 31 s on 16 vCPUs (Intel Xeon).", "Our DFT code, r²SCAN DFPT Γ-point phonons, permittivity and Born charges with their ground state (48 atoms, 20 k-points, 72-point k-mesh for the field's response in a reduced basis): 1.8 h on 16 vCPUs (Intel Xeon).", "pydefect, finite-size charge corrections, 12 runs: 2 to 3 s each on 4 vCPUs, summing to 31 s.", "Its runs, timed or not, include those on the perfect crystal, and the semilocal search for the defect's structures."]}}